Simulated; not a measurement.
{"series": "Ions by the loss of X from P(iPr)X2, in the gas", "what_changes": "the ligand X", "about": "These values are gathered from the members' own records, and the series may have further members that aren't given here. A pair of members is compared in the methods that have both. The methods disagree on it if two put it in opposite orders, each by more than any stated margin, and it's otherwise too close to tell if one is within that margin. Signs are counted likewise. A percentage is null where the mean size is within the margin. Agreement between methods doesn't show that they're right.", "quantities": [{"quantity": "the threshold at 0 K of dissociative attachment, with the electron on what is lost, in eV", "methods_and_checks": ["A threshold is the least energy that an electron has to bring for the parts at rest, with no barrier or resonance calculated, and a negative one means that the step gives out energy. Single points in PySCF, in a triple-zeta basis with diffuse functions (quadruple zeta for CCSD(T)), on ωB97X-D3(BJ) structures, with a shared spin–orbit shift and, unless the value is vertical, zero-point energy. A member may never have been made. Each ion has the lowest form that any start reached. Other isomers weren't searched for, and may lie lower. Thresholds of attachment aren't checked against measurements."], "members": [{"member": "e⁻ + PH2(iPr) → PH(iPr) + H⁻ (X = H)", "ωB97M-V": 2.7, "PBE0-D3(BJ)": 2.72, "r²SCAN-D4": 2.62, "B2GP-PLYP-D3(BJ)": 2.83, "CCSD(T)": 2.72}, {"member": "e⁻ + PMe2(iPr) → PMe(iPr) + CH3⁻ (X = Me)", "ωB97M-V": 3.14, "PBE0-D3(BJ)": 3.12, "r²SCAN-D4": 2.98, "B2GP-PLYP-D3(BJ)": 3.1, "CCSD(T)": 3.08}, {"member": "e⁻ + P(iPr)Cl2 → P(iPr)Cl + Cl⁻ (X = Cl)", "ωB97M-V": -0.04, "PBE0-D3(BJ)": -0.07, "r²SCAN-D4": -0.15, "B2GP-PLYP-D3(BJ)": -0.12, "CCSD(T)": -0.09}], "agreement": {"margin": 0.05, "all methods": {"on_each_member's_sign": {"agree": 2, "disagree": 0, "too_close_to_tell": 1}, "on_each_pair's_order": {"agree": 3, "disagree": 0}}, "PBE0-D3(BJ) against ωB97M-V": {"on_each_member's_sign": {"agree": 2, "disagree": 0, "too_close_to_tell": 1}, "on_each_pair's_order": {"agree": 3, "disagree": 0}, "mean_difference": -0.01, "mean_absolute_difference_as_percent_of_the_mean_size": 1.2, "mean_absolute_difference_in_changes_between_members_as_percent_of_their_mean_size": 1.6}, "r²SCAN-D4 against ωB97M-V": {"on_each_member's_sign": {"agree": 2, "disagree": 0, "too_close_to_tell": 1}, "on_each_pair's_order": {"agree": 3, "disagree": 0}, "mean_difference": -0.117, "mean_absolute_difference_as_percent_of_the_mean_size": 6.0, "mean_absolute_difference_in_changes_between_members_as_percent_of_their_mean_size": 2.5}, "B2GP-PLYP-D3(BJ) against ωB97M-V": {"on_each_member's_sign": {"agree": 2, "disagree": 0, "too_close_to_tell": 1}, "on_each_pair's_order": {"agree": 3, "disagree": 0}, "mean_difference": 0.00333, "mean_absolute_difference_as_percent_of_the_mean_size": 4.3, "mean_absolute_difference_in_changes_between_members_as_percent_of_their_mean_size": 6.6}, "CCSD(T) against ωB97M-V": {"on_each_member's_sign": {"agree": 2, "disagree": 0, "too_close_to_tell": 1}, "on_each_pair's_order": {"agree": 3, "disagree": 0}, "mean_difference": -0.03, "mean_absolute_difference_as_percent_of_the_mean_size": 2.2, "mean_absolute_difference_in_changes_between_members_as_percent_of_their_mean_size": 2.5}}}, {"quantity": "the threshold at 0 K of dissociative ionisation, in eV", "methods_and_checks": ["A threshold is the least energy that an electron has to bring for the parts at rest, with no barrier or resonance calculated, and a negative one means that the step gives out energy. Single points in PySCF, in a triple-zeta basis with diffuse functions (quadruple zeta for CCSD(T)), on ωB97X-D3(BJ) structures, with a shared spin–orbit shift and, unless the value is vertical, zero-point energy. A member may never have been made. Each ion has the lowest form that any start reached. Other isomers weren't searched for, and may lie lower. The check that follows covers only the members that are marked as within it. On 16 measured thresholds of dissociative ionisation (of halomethanes, three hydrides and three carbonyls), ωB97M-V is off by a mean of 0.25 eV (2.1%), which passes the limit of 3% that was set beforehand, as do its trends."], "members": [{"member": "e⁻ + PH2(iPr) → PH(iPr)⁺ (rearranged) + H + 2 e⁻ (X = H)", "note": "PH(iPr)⁺ has 1 new P–C contact at a bonding distance (2.09 Å). So this value isn't comparable with an intact ion's.", "ωB97M-V": 11.11, "PBE0-D3(BJ)": 11.03, "r²SCAN-D4": 11.11, "B2GP-PLYP-D3(BJ)": 11.14, "CCSD(T)": 11.26}, {"member": "e⁻ + PMe2(iPr) → PMe(iPr)⁺ + CH3 + 2 e⁻ (X = Me)", "ωB97M-V": 10.41, "PBE0-D3(BJ)": 10.36, "r²SCAN-D4": 10.24, "B2GP-PLYP-D3(BJ)": 10.43, "CCSD(T)": 10.55}, {"member": "e⁻ + P(iPr)Cl2 → P(iPr)Cl⁺ + Cl + 2 e⁻ (X = Cl)", "ωB97M-V": 11.31, "PBE0-D3(BJ)": 11.32, "r²SCAN-D4": 11.34, "B2GP-PLYP-D3(BJ)": 11.31, "CCSD(T)": 11.39}], "agreement": {"margin": 0.05, "all methods": {"on_each_member's_sign": {"agree": 3, "disagree": 0}, "on_each_pair's_order": {"agree": 3, "disagree": 0}}, "PBE0-D3(BJ) against ωB97M-V": {"on_each_member's_sign": {"agree": 3, "disagree": 0}, "on_each_pair's_order": {"agree": 3, "disagree": 0}, "mean_difference": -0.04, "mean_absolute_difference_as_percent_of_the_mean_size": 0.4, "mean_absolute_difference_in_changes_between_members_as_percent_of_their_mean_size": 10.0}, "r²SCAN-D4 against ωB97M-V": {"on_each_member's_sign": {"agree": 3, "disagree": 0}, "on_each_pair's_order": {"agree": 3, "disagree": 0}, "mean_difference": -0.0467, "mean_absolute_difference_as_percent_of_the_mean_size": 0.6, "mean_absolute_difference_in_changes_between_members_as_percent_of_their_mean_size": 22.2}, "B2GP-PLYP-D3(BJ) against ωB97M-V": {"on_each_member's_sign": {"agree": 3, "disagree": 0}, "on_each_pair's_order": {"agree": 3, "disagree": 0}, "mean_difference": 0.0167, "mean_absolute_difference_as_percent_of_the_mean_size": 0.2, "mean_absolute_difference_in_changes_between_members_as_percent_of_their_mean_size": 3.3}, "CCSD(T) against ωB97M-V": {"on_each_member's_sign": {"agree": 3, "disagree": 0}, "on_each_pair's_order": {"agree": 3, "disagree": 0}, "mean_difference": 0.123, "mean_absolute_difference_as_percent_of_the_mean_size": 1.1, "mean_absolute_difference_in_changes_between_members_as_percent_of_their_mean_size": 7.8}}}, {"quantity": "the threshold at 0 K of dissociative attachment, with the electron on what remains, in eV", "methods_and_checks": ["A threshold is the least energy that an electron has to bring for the parts at rest, with no barrier or resonance calculated, and a negative one means that the step gives out energy. Single points in PySCF, in a triple-zeta basis with diffuse functions (quadruple zeta for CCSD(T)), on ωB97X-D3(BJ) structures, with a shared spin–orbit shift and, unless the value is vertical, zero-point energy. A member may never have been made. Each ion has the lowest form that any start reached. Other isomers weren't searched for, and may lie lower. Thresholds of attachment aren't checked against measurements."], "members": [{"member": "e⁻ + PH2(iPr) → PH(iPr)⁻ + H (X = H)", "ωB97M-V": 2.41, "PBE0-D3(BJ)": 2.38, "r²SCAN-D4": 2.37, "B2GP-PLYP-D3(BJ)": 2.4, "CCSD(T)": 2.37}, {"member": "e⁻ + PMe2(iPr) → PMe(iPr)⁻ + CH3 (X = Me)", "ωB97M-V": 2.41, "PBE0-D3(BJ)": 2.4, "r²SCAN-D4": 2.2, "B2GP-PLYP-D3(BJ)": 2.36, "CCSD(T)": 2.33}, {"member": "e⁻ + P(iPr)Cl2 → P(iPr)Cl⁻ + Cl (X = Cl)", "ωB97M-V": 2.27, "PBE0-D3(BJ)": 2.33, "r²SCAN-D4": 2.33, "B2GP-PLYP-D3(BJ)": 2.22, "CCSD(T)": 2.15}], "agreement": {"margin": 0.05, "all methods": {"on_each_member's_sign": {"agree": 3, "disagree": 0}, "on_each_pair's_order": {"agree": 0, "disagree": 1, "too_close_to_tell": 2}}, "PBE0-D3(BJ) against ωB97M-V": {"on_each_member's_sign": {"agree": 3, "disagree": 0}, "on_each_pair's_order": {"agree": 1, "disagree": 0, "too_close_to_tell": 2}, "mean_difference": 0.00667, "mean_absolute_difference_as_percent_of_the_mean_size": 1.4, "mean_absolute_difference_in_changes_between_members_as_percent_of_their_mean_size": 64.3}, "r²SCAN-D4 against ωB97M-V": {"on_each_member's_sign": {"agree": 3, "disagree": 0}, "on_each_pair's_order": {"agree": 0, "disagree": 1, "too_close_to_tell": 2}, "mean_difference": -0.0633, "mean_absolute_difference_as_percent_of_the_mean_size": 4.4, "mean_absolute_difference_in_changes_between_members_as_percent_of_their_mean_size": 192.9}, "B2GP-PLYP-D3(BJ) against ωB97M-V": {"on_each_member's_sign": {"agree": 3, "disagree": 0}, "on_each_pair's_order": {"agree": 2, "disagree": 0, "too_close_to_tell": 1}, "mean_difference": -0.0367, "mean_absolute_difference_as_percent_of_the_mean_size": 1.6, "mean_absolute_difference_in_changes_between_members_as_percent_of_their_mean_size": 28.6}, "CCSD(T) against ωB97M-V": {"on_each_member's_sign": {"agree": 3, "disagree": 0}, "on_each_pair's_order": {"agree": 2, "disagree": 0, "too_close_to_tell": 1}, "mean_difference": -0.08, "mean_absolute_difference_as_percent_of_the_mean_size": 3.4, "mean_absolute_difference_in_changes_between_members_as_percent_of_their_mean_size": 57.1}}}]}